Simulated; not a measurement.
{"formula": "Fe14CoIr", "space_group": "Cmmm", "property": "relaxed structure and formation energy", "method": {"name": "r²SCAN", "program": "dft", "known_error": "On magnetic metals in our tests, it missed measured formation enthalpies by 0.08 eV per atom and volumes by 2% on average. Its competing phases and elements may have used any of our builds. Put on one zero, their energies agreed within 0.13 meV per atom in nine of ten, but about one magnetic run in fifty ended in another state."}, "notes": ["A learned potential took the relaxation's first steps, and DFT finished it. No distortion of lower symmetry was looked for, except any that an order of spins or orbitals brings, so the crystal may be unstable against one.", "The values with spin–orbit coupling rest on a further run, with no atom moved and the spins started along c. All the others leave it out.", "The hull is built from a list of measured and predicted phases of these elements, in the same method. Most of those were relaxed by a learned potential and then loosely by DFT, which in a few left the potential's cell as it was.", "In our tests the cohesive energies of 22 transition metals missed by 0.4 eV per atom on average, and a compound carries its elements' errors in proportion.", "The states at the Fermi level are averaged over about 0.1 eV.", "A label such as Fe1 counts that element's sites, in the structure's order.", "The formation energy is relative to ferromagnetic bcc Fe, ferromagnetic fcc Co (lower in r²SCAN than its usual form) and fcc Ir.", "Our list of phases has no other structure of this formula, so none was compared.", "r²SCAN puts the magnetic metals Cr, Fe and Co too low in energy beside many of their compounds, so one that has been made can seem unstable, most of all where that element is among its competing phases. In our tests, the formation energies of CoSb, Co₂P, Zr₂Co, HfCo₂, FeGe, FeSi and Cr₃Si lay about 0.1 to 0.2 eV per atom above measured ones, but those of Pt's alloys with Cr or Fe (CrPt₃, FePt, FePt₃ and Fe₃Pt) lay about as far below.", "The magnetic orders were compared without spin–orbit coupling, which is strong on Ir, and can change which is lowest.", "r²SCAN can give a metal moments that are too large, or that the real one lacks, and can choose the wrong order."], "structure": {"cell": {"a": 5.758, "b": 8.167, "c": 8.123}, "sites": [["Fe", "2a", 0, 0, 0], ["Fe", "2b", 0.5, 0, 0], ["Fe", "4e", 0.25, 0.25, 0], ["Fe", "4f", 0.25, 0.25, 0.5], ["Fe", "8n", 0, 0.2484, 0.2472], ["Fe", "8o", 0.2563, 0, 0.2476], ["Co", "2c", 0.5, 0, 0.5], ["Ir", "2d", 0, 0, 0.5]], "relaxed_in": "r²SCAN", "before_relaxation": {"source": "a calculated one from the Alexandria database", "space_group": "Cmmm", "cell": {"a": 5.728, "b": 8.13, "c": 8.126}, "sites": [["Fe", "2a", 0, 0, 0], ["Fe", "2b", 0.5, 0, 0], ["Fe", "4e", 0.25, 0.25, 0], ["Fe", "4f", 0.25, 0.25, 0.5], ["Fe", "8n", 0, 0.2489, 0.2482], ["Fe", "8o", 0.2552, 0, 0.2457], ["Co", "2c", 0.5, 0, 0.5], ["Ir", "2d", 0, 0, 0.5]]}}, "values": {"formation_energy_eV_per_atom": -0.076, "energy_above_hull_meV_per_atom": 6, "cohesive_energy_eV_per_atom": 4.9, "band_gap_eV": 0.0, "states_at_fermi_level_per_eV_per_atom": 0.57, "unenhanced_sommerfeld_coefficient_mJ_per_K2_per_mol_of_atoms": 1.33, "density_g_per_cm3": 8.98, "volume_Å3_per_atom": 11.94, "magnetic_order": "ferromagnetic", "kind_of_order_is_decided_in_this_method": true, "net_moment_μB_per_formula_unit": 40.27, "formation_energy_with_spin_orbit_eV_per_atom": -0.076, "band_gap_with_spin_orbit_eV": 0.0, "states_at_fermi_level_with_spin_orbit_per_eV_per_atom": 0.59, "dimensions_of_bonding": 3, "is_polar": false, "nearest_neighbours_Å": {"Fe–Fe": 2.45, "Fe–Co": 2.48, "Fe–Ir": 2.5}, "neighbours": {"Fe1, Fe2 and Fe3": "14 Fe (8 at 2.45 to 2.50 and 6 at 2.85 to 2.88 Å)", "Fe4": "2 Co at 2.50 Å, 2 Ir at 2.50 Å and 10 Fe (4 at 2.51, 2 at 2.88 and 4 at 2.89 Å)", "Fe5": "12 Fe (8 at 2.47 to 2.51 and 4 at 2.85 to 2.88 Å), 1 Ir at 2.89 Å and 1 Co at 2.91 Å", "Fe6": "12 Fe at 2.45 to 2.95 Å, 1 Co at 2.48 Å and 1 Ir at 2.53 Å", "Co": "12 Fe (4 at 2.48, 4 at 2.50 and 4 at 2.91 Å) and 2 Ir at 2.88 Å", "Ir": "12 Fe (4 at 2.50, 4 at 2.53 and 4 at 2.89 Å) and 2 Co at 2.88 Å"}, "lowest_mixture_of_other_formulas": [{"formula": "Fe15Ir", "space_group": "Pm-3m", "share_of_atoms": 0.375, "formation_energy_eV_per_atom": -0.048, "structure_is_by_analogy": true}, {"formula": "Fe4Co", "space_group": "I4/mmm", "share_of_atoms": 0.312, "formation_energy_eV_per_atom": -0.109, "structure_is_from": "Alexandria"}, {"formula": "Fe7Ir", "space_group": "Im-3m", "share_of_atoms": 0.312, "formation_energy_eV_per_atom": -0.096, "structure_is_by_analogy": true}], "energy_above_that_mixture_meV_per_atom": 6}, "run_times": {"relaxation_and_ground_state": ["The learned potential PET-OMat, first guess at the structure, which DFT may not use (16 atoms): 32 s on 4 vCPUs (AMD EPYC).", "r²SCAN single point, 2 runs (16 atoms): 23 s (48 k-points, spin-polarised) and 66 s (256 k-points, light settings) on 4 vCPUs (Intel Xeon).", "r²SCAN single point, 42 runs (spin-polarised): from 9 s (16 atoms, 256 k-points, light settings) to 57 s (16 atoms, 1,024 k-points) on 16 vCPUs, summing to 16 min.", "r²SCAN relaxation, 5 runs (16 atoms, spin-polarised): from 18 s (192 k-points, 5 steps) to 93 s (240 k-points, 14 steps) on 16 vCPUs, summing to 4.7 min.", "r²SCAN single point (16 atoms, 256 k-points, spin-polarised, light settings): 2.9 min on 16 vCPUs (AMD EPYC).", "r²SCAN single point with band energies (16 atoms, 1,024 k-points, bands at 193 k-points, spin-polarised): 91 s on 16 vCPUs (Intel Xeon).", "r²SCAN single point with density of states (16 atoms, 108 k-points, 864-point k-mesh for the density of states, spin-polarised): 24 s on 16 vCPUs (AMD EPYC).", "r²SCAN+SOC single point with density of states (16 atoms, 108 k-points, 864-point k-mesh for the density of states): 57 s on 16 vCPUs (AMD EPYC).", "Together these used 7.1 vCPU-hours."]}}